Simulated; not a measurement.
{"formula": "BaCaN", "space_group": "R3m", "property": "electric field gradients and quadrupole couplings", "method": {"name": "r²SCAN+rVV10", "program": "dft", "known_error": "In our tests on 74 crystals, 83 quadrupole couplings of various elements lay typically 10% from the measured ones, and within 25% four times in five, though small ones can be far off."}, "notes": ["The gradients are for atoms at rest. Vzz is the tensor's principal value of largest size. A coupling is the size of eQVzz/h, for the isotope's tabulated quadrupole moment Q (Stone, IAEA, INDC(NDS)-0833, 2021)."], "caution": "Some of these results are doubtful; see the notes after them.", "structure": {"cell": {"a": 3.76, "c": 21.017}, "sites": [["Ba", "3a", 0, 0, 0], ["Ca", "3a", 0, 0, 0.4647], ["N", "3a", 0, 0, 0.7399]], "relaxed_in": "r²SCAN+rVV10", "starting_structure": "a calculated one from the Open Quantum Materials Database"}, "values": {"sites": {"Ba": {"Vzz_1e21_V_per_m2": -16.0, "asymmetry": 0.0, "isotope": "137Ba", "quadrupole_coupling_size_MHz": 91.0, "highest_NQR_line_MHz": 45.5}, "Ca": {"Vzz_1e21_V_per_m2": 1.25, "asymmetry": 0.0, "isotope": "43Ca", "quadrupole_coupling_size_MHz": 1.23, "highest_NQR_line_MHz": 0.264}, "N": {"Vzz_1e21_V_per_m2": 0.87, "asymmetry": 0.0, "Vzz_axis": "along c", "isotope": "14N", "quadrupole_coupling_size_MHz": 0.429, "highest_NQR_line_MHz": 0.322}}}, "ground_state": {"method": "r²SCAN+rVV10", "program": "dft", "energy_above_hull_meV_per_atom": 49, "magnetic_order": "none"}, "notes_on_the_results": {"notes": ["By Löwdin's projections, N's p orbital along the axis of Vzz holds 1.40 electrons, and the two across it 1.42 each on average. These counts move charge from anions to cations, so they compare only between sites with like neighbours, and to about 0.03 electron. In our tests an imbalance of under 0.2 electron followed the gradient poorly.", "At Ba and Ca, a coarser mesh of k-points may change the gradient by up to a quarter, or by 0.04 × 10²¹ V/m² where it is small."]}, "run_times": {"this_property": ["r²SCAN+rVV10 single point with electric field gradients, 2 runs (3 atoms): 12 s (5,324 k-points) and 20 s (13,500 k-points) on 16 vCPUs (AMD EPYC).", "r²SCAN+rVV10 single point (3 atoms, 2,916 k-points): 25 s on 4 vCPUs (AMD EPYC).", "Together these used 10 vCPU-minutes."]}}